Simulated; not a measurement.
{"formula": "Y2AuGa3", "space_group": "P3m1", "property": "Bader charges", "method": {"name": "r²SCAN, with Bader's analysis of the density", "program": "our DFT code", "known_error": "In our tests on over 100 crystals, our DFT code's and VASP's mean charges of an element differed by 0.01 e in the median, and by about 0.3 e at most, in perchlorates, where our DFT code's match a calculation with all the electrons."}, "notes": ["Sites are numbered by element in the order of the structure's list, and are given only where an element's atoms differ by 0.05 e or more.", "A Bader charge is not an oxidation state: in a salt it's usually smaller, and in an alloy it also counts how the atoms share the space.", "Our own script averages the atoms' charges, and gives any maximum of the density on a bond between two like atoms of a non-metal or metalloid to those atoms.", "Electrons between the atoms, as in an electride, count as an atom's unless the density has a maximum there.", "The values leave out spin–orbit coupling."], "structure": {"cell": {"a": 4.442, "c": 7.285}, "sites": [["Y", "1a", 0, 0, 0], ["Y", "1a", 0, 0, 0.4779], ["Au", "1b", "1/3", "2/3", 0.2042], ["Ga", "1b", "1/3", "2/3", 0.7827], ["Ga", "1c", "2/3", "1/3", 0.2685], ["Ga", "1c", "2/3", "1/3", 0.6891]], "relaxed_in": "r²SCAN", "starting_structure": "a calculated one, made by putting other elements into a structure from the Materials Project or the Crystallography Open Database and relaxing it with the learned potential PET-OMat"}, "values": {"mean_charges_e": {"Y": 1.66, "Au": -1.61, "Ga": -0.57}, "charges_of_unlike_sites_e": {"Y1": 1.69, "Y2": 1.64, "Ga1": -0.71, "Ga2": -0.24, "Ga3": -0.77}, "mean_basin_volumes_Å3": {"Y": 15.9, "Au": 27.4, "Ga": 21.7}}, "ground_state": {"method": "r²SCAN", "program": "our DFT code", "energy_above_hull_meV_per_atom": 29, "magnetic_order": "none"}, "run_times": {"this_property": ["Our DFT code, r²SCAN single point with Bader charges (6 atoms, 847 k-points): 23 s on 4 vCPUs (AMD EPYC)."]}}